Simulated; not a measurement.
{"formula": "Cs7Au4F", "space_group": "C2/m", "property": "electric field gradients and quadrupole couplings", "method": {"name": "r²SCAN", "program": "dft", "known_error": "These runs use the DFT code's usual PAW data, as the ground state did."}, "notes": ["The gradients are for atoms at rest. Vzz is the tensor's principal value of largest size. A coupling is the size of eQVzz/h, for the isotope's tabulated quadrupole moment Q (Stone, IAEA, INDC(NDS)-0833, 2021). A site's number counts its element's sites in the structure's order.", "Spin–orbit coupling is left out, which can move the gradients at and beside Au. In our tests it moved some heavy elements' by next to nothing, and Bi's in Bi₂Se₃ by over half.", "The gradients are those of the magnetic state, whose order, uneven filling of the orbitals or slight distortion can give a site a gradient or an asymmetry that the structure's symmetry forbids. Where it makes a site's atoms differ, the largest is given. An NQR line leaves out the hyperfine field of that order, which would split it."], "caution": "Some of these results are doubtful; see the notes after them.", "structure": {"cell": {"a": 18.709, "b": 5.938, "c": 13.088, "beta": 129.97}, "sites": [["Cs", "2a", 0, 0, 0], ["Cs", "4i", 0.1349, 0, 0.5453], ["Cs", "4i", 0.288, 0, 0.1542], ["Cs", "4i", 0.4336, 0, 0.7398], ["Au", "4i", 0.0838, 0, 0.7984], ["Au", "4i", 0.2201, 0, 0.3598], ["F", "2b", 0, 0.5, 0]], "relaxed_in": "r²SCAN", "starting_structure": "a calculated one from the Alexandria database"}, "values": {"sites": {"Cs1": {"Vzz_1e21_V_per_m2": -12.5, "asymmetry": 0.39, "isotope": "133Cs", "quadrupole_coupling_size_MHz": 1.03, "highest_NQR_line_MHz": 0.218}, "Cs2": {"Vzz_1e21_V_per_m2": 2.49, "asymmetry": 0.7, "isotope": "133Cs", "quadrupole_coupling_size_MHz": 0.207, "highest_NQR_line_MHz": 0.042}, "Cs3": {"Vzz_1e21_V_per_m2": -1.11, "asymmetry": 0.42, "isotope": "133Cs", "quadrupole_coupling_size_MHz": 0.092, "highest_NQR_line_MHz": 0.019}, "Cs4": {"Vzz_1e21_V_per_m2": -7.69, "asymmetry": 0.3, "isotope": "133Cs", "quadrupole_coupling_size_MHz": 0.638, "highest_NQR_line_MHz": 0.135}, "Au1": {"Vzz_1e21_V_per_m2": -1.48, "asymmetry": 0.24, "Vzz_axis": "along c (towards a neighbouring Cs)", "isotope": "197Au", "quadrupole_coupling_size_MHz": 19.5, "highest_NQR_line_MHz": 9.86}, "Au2": {"Vzz_1e21_V_per_m2": -1.86, "asymmetry": 0.87, "Vzz_axis": "at 49° to its shortest bond (to Cs)", "isotope": "197Au", "quadrupole_coupling_size_MHz": 24.6, "highest_NQR_line_MHz": 13.7}, "F": {"Vzz_1e21_V_per_m2": 1.03, "asymmetry": 0.84}}}, "ground_state": {"method": "r²SCAN", "program": "dft", "energy_above_hull_meV_per_atom": 47, "magnetic_order": "ferromagnetic", "kind_of_order_is_decided_in_this_method": false}, "notes_on_the_results": {"notes": ["At Au1, a coarser mesh of k-points changes the gradient by 25%.", "At Au2, a coarser mesh of k-points changes the gradient by 13%.", "By Löwdin's projections in the DFT code, Au1's d orbitals hold 9.82 electrons, and dxy + dx²−y² − (dxz + dyz)/2 − dz² is −0.01, with z along the axis of Vzz; Au2's d orbitals hold 9.82 electrons, and dxy + dx²−y² − (dxz + dyz)/2 − dz² is 0.00, with z along the axis of Vzz. These counts move charge from anions to cations, so they compare only between sites with like neighbours, and to about 0.03 electron. A positive imbalance makes Vzz more positive, but uneven p orbitals, which aren't counted, often outweigh it.", "The gradient at Au1 and Au2 is less sure than the known error says. Those of linear gold(I) were 11 to 38% too small, and those of square-planar gold(III) up to 1.9 mm/s off, most of all where the measured one is near zero.", "At Cs1, Cs2, Cs3, Cs4 and F, a coarser mesh of k-points may change the gradient by up to a quarter, or by 0.04 × 10²¹ V/m² where it is small.", "Where the asymmetry is near 1, Vzz's sign and axis say little.", "The remaining notes are on the crystal's structure and ground state.", "The magnetic order is undecided, since no order with opposed spins was tried. DFT often gives a metal weak moments that the real one lacks, so this one's may not be real."]}, "run_times": {"this_property": ["r²SCAN single point with electric field gradients (12 atoms, 375 k-points, spin-polarised): 76 s on 16 vCPUs (Intel Xeon).", "r²SCAN single point with electric field gradients on a coarser k-mesh as a check (12 atoms, 180 k-points, spin-polarised): 1.7 min on 16 vCPUs (Intel Xeon).", "r²SCAN single point (12 atoms, 180 k-points, spin-polarised): 1.9 min on 16 vCPUs (Intel Xeon).", "Together these used 77 vCPU-minutes."]}}